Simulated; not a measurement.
{"material": "amorphous SiO₂/largely crystalline HfO₂ with an oxide layer of 75% V and 25% Be", "family": "dipole layers between amorphous silica and largely crystalline hafnia", "design": {"dopant": "Be", "codopant": "V", "share": 75}, "added_cations_1e14_per_cm2": {"Be": 1.81, "V": 5.44}, "method": "Learned potentials made this structure. NEP89 quenched the two films, and PET-MAD relaxed them, and then, with every mass set to 25 u, melted the middle of the stack at 5000 K, held it at 3200 K for 4.5 ps, cooled it to 1400 K in 9 ps and then to 100 K, and relaxed it. r²SCAN at 500 eV (PAW, Γ point, dipole correction) then relaxed it for up to 12 steps, towards 0.12 eV/Å. Atoms tagged 0 stayed where the potentials put them, and those tagged 2 moved as one body. The undoped stacks' and crystalline oxides' values were calculated beforehand in the DFT code, with the same PAW files. A threshold shift is the vacuum step of a blank, which is the same stack with a layer of HfO₂, less this stack's.", "check_against_measurements": "This method missed its check: for six elements, differences between mean shifts were 0.32 V off, where 0.25 was allowed and predicting no change gives 0.44. That supports a large change's direction, and not its size. The other quantities are unchecked. No measured shift was compared for Be. No measured shift was compared for V.", "limits": "There is no silicon channel, gate metal or fixed charge, and the layer was put at the interface by hand. The potentials have no explicit long-range electrostatics. PET-MAD's energies favour large dipoles more than r²SCAN's do, so it probably exaggerates differences between layers. The slab's free faces can set its gap. The melt's height is fixed by an assumed volume for each oxide, which the added thickness mostly repeats.", "note": "This is one small glass. Its step scatters from glass to glass by 0.6 to 1.2 V, depending on the layer, so only the mean of many is a prediction. A state's shares are as the DFT code divides it among the atoms, and another division would give other shares.", "zero_of_the_shifts": "The blank only adds HfO₂ to HfO₂, which should shift nothing, yet its vacuum step lies 0.26 ± 0.05 V from that of the stack with no layer, for an unknown cause. So the zero of these shifts is unsure by about that much, and those from the blank were mostly more negative than the measured ones.", "threshold_shift_of_all_cells_V": {"mean": 0.0, "standard_error": 0.072, "cells": 127, "mean_from_the_stack_with_no_layer": 0.265}, "r2SCAN": {"vacuum_step_hafnia_less_silica_eV": -1.138, "slab_gap_eV": 1.32, "highest_filled_state_shares": {"Si": 0.0, "O": 0.94, "Hf": 0.06, "V": 0.0, "Be": 0.0}, "lowest_empty_state_shares": {"Si": 0.01, "O": 0.26, "Hf": 0.0, "V": 0.72, "Be": 0.0}, "threshold_shift_V": -0.371, "largest_force_left_eV_per_angstrom": 0.105, "dopants": {"Be": {"effective_coordination_number": 2.95, "oxygen_bond_angstrom": 1.574, "share_of_its_oxygens_on_Si": 0.0, "share_of_its_oxygens_on_Hf": 0.67}, "V": {"effective_coordination_number": 3.85, "oxygen_bond_angstrom": 1.71, "share_of_its_oxygens_on_Si": 0.32, "share_of_its_oxygens_on_Hf": 0.45}}, "Si_O_Si_bridges": 43, "oxygens_on_one_Si": 11, "O_O_bonds": 0}, "structure_from_the_learned_potentials": {"cell_angstrom": [10.5, 10.5, 30.0], "elements": "Si O O O O O O Si O Si O O Si O Si Si O O O O O O O Si O Si Si Si O Si O O Si O Si O O O Si Si O O O O O O Si Si O O O O O O Si Si O O O O O Si Si O O O O Si O Si O Si O Hf Hf O Hf Hf Hf O O Hf Hf O O Hf Hf O Hf O O O O O O O Hf O Hf Hf O O O Hf O O O O O O Hf O O Hf O O O Hf O O O Hf O O O Hf O Hf O O O O O O O Hf Hf O Hf Hf O O O O O O O O O O O V Be V O Be O O O O O O O V V O O V V", "tags": "0001010101010001011001101010100111000001011010011110001100101100101111101222212122212212112121222111122122112211111112222221122111212121122121111111111111111111111111111", "positions_angstrom": [[4.192, 7.309, 6.512], [10.113, 2.678, 7.188], [5.676, 0.878, 5.39], [3.2, 3.282, 12.899], [7.445, 2.252, 6.896], [3.751, 8.382, 12.374], [2.158, 2.069, 6.667], [5.334, 8.499, 11.878], [2.629, 6.923, 6.285], [1.767, 2.573, 12.639], [1.363, 6.406, 8.613], [0.639, 8.284, 10.406], [7.486, 5.762, 8.847], [6.693, 7.176, 8.734], [5.198, 10.013, 6.209], [8.378, 0.318, 10.017], [8.448, 8.192, 6.646], [7.433, 5.204, 10.314], [7.407, 9.918, 16.123], [10.499, 6.681, 6.245], [5.989, 3.708, 5.522], [3.877, 3.099, 10.411], [10.178, 5.916, 10.927], [3.377, 1.341, 7.462], [9.26, 7.934, 12.227], [1.363, 6.176, 6.985], [10.24, 9.026, 11.538], [5.959, 2.256, 6.272], [5.883, 9.76, 12.698], [1.162, 3.162, 7.348], [6.44, 9.789, 7.23], [5.591, 4.37, 12.141], [0.913, 6.682, 10.162], [9.574, 10.387, 11.016], [8.837, 1.728, 7.493], [5.156, 6.067, 6.153], [8.263, 9.516, 9.049], [6.666, 4.734, 7.893], [5.213, 7.354, 9.35], [10.285, 4.21, 14.067], [4.788, 8.552, 5.606], [5.199, 1.778, 12.297], [5.051, 6.108, 10.365], [4.737, 2.256, 7.373], [7.12, 0.698, 10.929], [1.644, 3.34, 8.904], [6.424, 5.077, 6.298], [6.425, 0.748, 12.385], [7.451, 1.106, 13.586], [9.273, 4.326, 18.625], [6.315, 3.012, 15.035], [8.926, 6.031, 8.163], [8.643, 1.626, 9.101], [3.774, 10.405, 6.878], [3.848, 5.908, 15.24], [6.411, 5.684, 11.554], [4.245, 7.67, 8.11], [7.83, 5.786, 5.798], [5.236, 8.72, 10.28], [1.404, 4.589, 6.662], [7.876, 5.624, 12.538], [9.292, 6.288, 12.294], [8.938, 6.659, 6.653], [8.978, 0.225, 6.881], [8.82, 3.568, 14.148], [2.813, 1.052, 8.96], [0.564, 3.621, 12.772], [2.526, 2.369, 9.873], [1.69, 1.901, 11.178], [4.53, 3.195, 11.914], [6.12, 7.173, 12.296], [8.029, 9.513, 7.438], [1.786, 9.832, 15.425], [9.515, 1.433, 24.183], [4.267, 9.267, 23.082], [0.768, 7.828, 24.606], [6.016, 1.432, 24.184], [2.422, 3.041, 20.202], [9.515, 6.683, 24.182], [4.311, 9.496, 21.003], [2.517, 8.15, 22.79], [7.765, 9.27, 23.085], [2.516, 6.68, 24.179], [1.124, 6.504, 20.486], [0.763, 5.387, 24.549], [0.766, 4.016, 23.08], [9.712, 5.196, 20.514], [7.761, 5.389, 24.555], [2.593, 10.443, 20.396], [0.775, 9.368, 20.915], [7.767, 2.582, 24.609], [10.152, 5.823, 13.685], [6.016, 2.902, 22.794], [2.778, 1.928, 16.169], [7.767, 7.831, 24.61], [4.265, 7.828, 24.608], [7.764, 4.019, 23.083], [6.136, 9.112, 18.492], [5.818, 5.483, 17.14], [4.593, 7.994, 19.714], [5.015, 6.831, 15.805], [2.516, 2.9, 22.788], [4.264, 2.579, 24.608], [2.276, 3.876, 16.504], [7.761, 0.14, 24.558], [9.504, 0.18, 22.598], [4.138, 4.022, 20.931], [7.426, 6.848, 17.607], [0.768, 2.578, 24.607], [2.512, 0.176, 22.597], [0.743, 8.056, 19.227], [9.374, 6.809, 19.233], [3.992, 6.638, 20.967], [0.618, 7.368, 15.503], [0.696, 3.982, 20.987], [4.228, 4.478, 16.038], [1.021, 1.388, 20.421], [0.766, 9.266, 23.081], [9.515, 8.154, 22.794], [6.011, 0.179, 22.598], [0.763, 0.137, 24.551], [4.266, 4.017, 23.081], [2.513, 5.425, 22.596], [8.042, 9.464, 20.917], [7.776, 4.55, 20.918], [6.016, 6.68, 24.182], [6.01, 5.428, 22.596], [5.755, 5.214, 20.436], [2.035, 0.212, 18.048], [3.575, 1.522, 19.84], [4.266, 0.137, 24.553], [8.603, 1.718, 19.61], [6.017, 8.153, 22.794], [8.352, 2.063, 16.46], [9.504, 5.429, 22.597], [7.771, 2.795, 18.235], [9.69, 0.327, 20.467], [9.516, 2.904, 22.794], [2.516, 1.43, 24.181], [7.881, 8.312, 19.336], [4.266, 5.386, 24.552], [9.794, 8.737, 15.078], [6.553, 7.133, 20.26], [0.652, 3.864, 15.38], [2.091, 3.822, 18.405], [4.802, 6.186, 18.62], [1.03, 7.842, 17.308], [6.314, 1.241, 17.862], [2.215, 6.313, 11.119], [7.688, 4.584, 16.701], [3.784, 5.875, 13.608], [6.103, 10.268, 17.165], [8.813, 9.856, 15.384], [2.76, 0.294, 16.608], [1.509, 1.401, 13.748], [2.499, 6.325, 21.273], [0.671, 9.627, 12.755], [9.872, 6.032, 16.349], [9.684, 0.616, 14.805], [6.224, 4.068, 18.717], [2.309, 5.957, 15.78], [2.727, 8.624, 19.254], [4.428, 10.182, 16.57], [2.85, 6.955, 12.61], [0.625, 10.497, 14.232], [9.639, 9.426, 18.913], [1.68, 7.453, 13.646], [8.746, 5.668, 17.502], [7.75, 2.369, 14.845]]}, "structure_after_r2SCAN": {"cell_angstrom": [10.5, 10.5, 30.0], "elements": "Si O O O O O O Si O Si O O Si O Si Si O O O O O O O Si O Si Si Si O Si O O Si O Si O O O Si Si O O O O O O Si Si O O O O O O Si Si O O O O O Si Si O O O O Si O Si O Si O Hf Hf O Hf Hf Hf O O Hf Hf O O Hf Hf O Hf O O O O O O O Hf O Hf Hf O O O Hf O O O O O O Hf O O Hf O O O Hf O O O Hf O O O Hf O Hf O O O O O O O Hf Hf O Hf Hf O O O O O O O O O O O V Be V O Be O O O O O O O V V O O V V", "tags": "0001010101010001011001101010100111000001011010011110001100101100101111101222212122212212112121222111122122112211111112222221122111212121122121111111111111111111111111111", "positions_angstrom": [[4.192, 7.309, 6.512], [10.113, 2.678, 7.188], [5.676, 0.878, 5.39], [3.198, 3.249, 12.905], [7.445, 2.252, 6.896], [3.729, 8.384, 12.376], [2.158, 2.069, 6.667], [5.315, 8.498, 11.885], [2.629, 6.923, 6.285], [1.76, 2.557, 12.637], [1.363, 6.406, 8.613], [0.637, 8.276, 10.399], [7.486, 5.762, 8.847], [6.693, 7.176, 8.734], [5.198, 10.013, 6.209], [8.386, 0.317, 10.016], [8.448, 8.192, 6.646], [7.42, 5.205, 10.312], [7.417, 9.888, 16.16], [10.499, 6.681, 6.245], [5.989, 3.708, 5.522], [3.866, 3.1, 10.413], [10.17, 5.909, 10.922], [3.377, 1.341, 7.462], [9.244, 7.931, 12.204], [1.363, 6.176, 6.985], [10.237, 9.019, 11.528], [5.959, 2.256, 6.272], [5.865, 9.759, 12.703], [1.162, 3.162, 7.348], [6.44, 9.789, 7.23], [5.573, 4.372, 12.137], [0.909, 6.672, 10.162], [9.591, 10.388, 11.007], [8.837, 1.728, 7.493], [5.156, 6.067, 6.153], [8.263, 9.516, 9.049], [6.666, 4.734, 7.893], [5.213, 7.354, 9.35], [10.281, 4.207, 14.063], [4.788, 8.552, 5.606], [5.202, 1.772, 12.277], [5.044, 6.109, 10.36], [4.737, 2.256, 7.373], [7.135, 0.678, 10.943], [1.644, 3.34, 8.904], [6.424, 5.077, 6.298], [6.421, 0.739, 12.385], [7.434, 1.103, 13.598], [9.246, 4.284, 18.654], [6.293, 3.046, 15.007], [8.926, 6.031, 8.163], [8.643, 1.626, 9.101], [3.774, 10.405, 6.878], [3.831, 5.896, 15.268], [6.395, 5.683, 11.552], [4.245, 7.67, 8.11], [7.83, 5.786, 5.798], [5.237, 8.714, 10.286], [1.404, 4.589, 6.662], [7.861, 5.632, 12.533], [9.28, 6.285, 12.287], [8.938, 6.659, 6.653], [8.978, 0.225, 6.881], [8.819, 3.557, 14.141], [2.813, 1.052, 8.96], [0.57, 3.618, 12.776], [2.521, 2.366, 9.872], [1.683, 1.895, 11.173], [4.524, 3.189, 11.912], [6.086, 7.165, 12.305], [8.029, 9.513, 7.438], [1.77, 9.845, 15.429], [9.473, 1.376, 24.22], [4.225, 9.209, 23.12], [0.726, 7.77, 24.644], [5.974, 1.374, 24.221], [2.382, 2.993, 20.227], [9.473, 6.625, 24.219], [4.27, 9.429, 21.038], [2.475, 8.093, 22.827], [7.723, 9.212, 23.123], [2.474, 6.622, 24.216], [1.1, 6.452, 20.526], [0.721, 5.33, 24.586], [0.724, 3.959, 23.118], [9.672, 5.145, 20.553], [7.719, 5.332, 24.593], [2.562, 10.398, 20.441], [0.734, 9.314, 20.946], [7.725, 2.524, 24.647], [10.138, 5.818, 13.682], [5.974, 2.845, 22.831], [2.788, 1.93, 16.144], [7.725, 7.774, 24.647], [4.223, 7.77, 24.645], [7.722, 3.962, 23.121], [6.104, 9.081, 18.512], [5.797, 5.458, 17.166], [4.539, 7.947, 19.74], [5.003, 6.812, 15.831], [2.474, 2.842, 22.826], [4.222, 2.521, 24.645], [2.261, 3.858, 16.515], [7.719, 0.083, 24.595], [9.462, 0.123, 22.636], [4.09, 3.983, 20.955], [7.392, 6.804, 17.656], [0.726, 2.521, 24.644], [2.47, 0.118, 22.634], [0.703, 8.005, 19.27], [9.336, 6.758, 19.269], [3.951, 6.594, 20.995], [0.596, 7.338, 15.544], [0.649, 3.928, 21.014], [4.203, 4.459, 16.052], [0.983, 1.334, 20.446], [0.724, 9.209, 23.119], [9.473, 8.097, 22.832], [5.969, 0.122, 22.635], [0.721, 0.08, 24.588], [4.224, 3.96, 23.118], [2.471, 5.368, 22.634], [8.008, 9.407, 20.954], [7.738, 4.492, 20.949], [5.974, 6.622, 24.22], [5.968, 5.371, 22.633], [5.718, 5.168, 20.47], [2.106, 0.2, 18.03], [3.547, 1.475, 19.906], [4.224, 0.079, 24.591], [8.586, 1.66, 19.606], [5.975, 8.095, 22.832], [8.311, 2.055, 16.461], [9.462, 5.372, 22.634], [7.74, 2.753, 18.26], [9.654, 0.273, 20.502], [9.474, 2.846, 22.832], [2.474, 1.373, 24.218], [7.84, 8.268, 19.377], [4.224, 5.328, 24.59], [9.794, 8.72, 15.106], [6.509, 7.091, 20.289], [0.635, 3.871, 15.388], [2.087, 3.759, 18.412], [4.772, 6.138, 18.642], [0.998, 7.83, 17.337], [6.287, 1.205, 17.874], [2.201, 6.308, 11.141], [7.666, 4.548, 16.713], [3.762, 5.872, 13.633], [6.098, 10.226, 17.18], [8.812, 9.837, 15.404], [2.788, 0.294, 16.576], [1.484, 1.386, 13.747], [2.466, 6.266, 21.317], [0.658, 9.61, 12.759], [9.84, 6.011, 16.401], [9.663, 0.598, 14.813], [6.203, 4.034, 18.739], [2.294, 5.954, 15.807], [2.684, 8.597, 19.27], [4.456, 10.163, 16.524], [2.833, 6.955, 12.634], [0.605, 10.482, 14.236], [9.602, 9.378, 18.946], [1.667, 7.454, 13.667], [8.71, 5.622, 17.545], [7.724, 2.382, 14.842]]}, "run_times": ["melt and quench of 2 cells with the learned potential PET-MAD, 64 runs (169 atoms): 3,076 to 5,686 s each on 4 vCPUs (AMD EPYC, Intel Xeon).", "r²SCAN relaxation, 127 runs (169 atoms): 107 to 1,197 s each on 16 vCPUs (AMD EPYC, Intel Xeon).", "HSE06 single point, 4 runs (169 atoms): 589 to 665 s each on 16 vCPUs (AMD EPYC)."]}